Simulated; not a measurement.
{"formula": "CsKZnSn", "space_group": "P2_1/m", "property": "relaxed structure and formation energy", "method": {"name": "r²SCAN", "program": "dft", "known_error": "On alloys and other crystals with few anions or none in our tests, it missed measured formation enthalpies by 0.05 eV per atom and volumes by 1.5% on average. Its competing phases and elements may have used any of our builds. Put on one zero, their energies agreed within 0.13 meV per atom in nine of ten, but about one magnetic run in fifty ended in another state."}, "notes": ["The values with spin–orbit coupling rest on a further run, with no atom moved. All the others leave it out.", "The hull is built from a list of measured and predicted phases of these elements, in the same method. Most of those were relaxed by a learned potential and then loosely by DFT, which in a few left the potential's cell as it was.", "The formation energy is relative to bcc Cs, bcc K, hcp Zn and grey Sn.", "Our list of phases has no other structure of this formula, so none was compared."], "caution": "Some of these results are doubtful; see the notes after them.", "structure": {"cell": {"a": 6.553, "b": 6.469, "c": 7.899, "beta": 110.63}, "sites": [["Cs", "2e", 0.431, 0.25, 0.8286], ["K", "2e", 0.7795, 0.25, 0.5114], ["Zn", "2a", 0, 0, 0], ["Sn", "2e", 0.1754, 0.25, 0.2654]], "relaxed_in": "r²SCAN", "before_relaxation": {"source": "a calculated one from the Open Quantum Materials Database", "space_group": "P2_1/m", "cell": {"a": 6.869, "b": 6.661, "c": 7.417, "beta": 108.58}, "sites": [["Cs", "2e", 0.4707, 0.25, 0.825], ["K", "2e", 0.82, 0.25, 0.5008], ["Zn", "2a", 0, 0, 0], ["Sn", "2e", 0.2202, 0.25, 0.2601]]}}, "values": {"formation_energy_eV_per_atom": -0.258, "energy_above_hull_meV_per_atom": 0, "cohesive_energy_eV_per_atom": 1.82, "band_gap_eV": 0.26, "gap_is_direct": false, "least_direct_gap_eV": 0.31, "density_g_per_cm3": 3.77, "volume_Å3_per_atom": 39.17, "magnetic_order": "none", "formation_energy_with_spin_orbit_eV_per_atom": -0.259, "band_gap_with_spin_orbit_eV": 0.27, "least_direct_gap_with_spin_orbit_eV": 0.31, "dimensions_of_bonding": 3, "is_polar": false, "nearest_neighbours_Å": {"Zn–Sn": 2.58, "K–Sn": 3.65, "Cs–Zn": 3.85}, "neighbours": {"Cs": "4 Zn (2 at 3.85 and 2 at 3.89 Å), 4 K (1 at 3.94 and 3 at 4.12 Å), 2 Cs at 4.11 Å and 4 Sn (1 at 4.17, 1 at 4.33 and 2 at 4.36 Å) [3 more Sn at 4.88 to 4.97 Å]", "K": "4 Sn (2 at 3.65 and 2 at 3.75 Å), 4 Cs (1 at 3.94 and 3 at 4.12 Å), 2 Zn at 3.96 Å and 2 K at 4.38 Å", "Zn": "2 Sn at 2.58 Å (180° apart), 2 Zn at 3.23 Å, 4 Cs (2 at 3.85 and 2 at 3.89 Å) and 2 K at 3.96 Å", "Sn": "2 Zn at 2.58 Å (78° apart), 4 K (2 at 3.65 and 2 at 3.75 Å) and 4 Cs (1 at 4.17, 1 at 4.33 and 2 at 4.36 Å) [3 more Cs at 4.88 to 4.97 Å]"}, "lowest_mixture_of_other_formulas": [{"formula": "Cs2ZnSn", "space_group": "Cmcm", "share_of_atoms": 0.5, "formation_energy_eV_per_atom": -0.258, "structure_is_from": "OQMD"}, {"formula": "K2ZnSn", "space_group": "Cmcm", "share_of_atoms": 0.5, "formation_energy_eV_per_atom": -0.251, "structure_is_by_analogy": true}], "energy_above_that_mixture_meV_per_atom": -3}, "notes_on_the_results": {"notes": ["DFT reaches this structure both by itself and after a learned potential has taken the relaxation's first steps. No distortion of lower symmetry was looked for, except any that an order of spins or orbitals brings, so the crystal may be unstable against one.", "With a gap as narrow as this crystal's, r²SCAN can put the wrong valley lowest, as it does in Ge.", "No moments survive from a start with parallel spins.", "The band gap is indirect, from the zone-boundary point k = (0, 0, 0.5) to a point near k = (0.03, 0, 0.12). The least direct gap lies at the zone-boundary point k = (0, 0, 0.5). Here k is in the reciprocal axes of the conventional cell.", "Spin–orbit coupling changes the gap by at most a third, and on average narrows the direct gaps by under a third of the least one, so the bands are taken not to be inverted by it.", "In r²SCAN, a gap as narrow as this crystal's is often half the real one, or less."]}, "run_times": {"relaxation_and_ground_state": ["The learned potential PET-MAD, first guess at the structure, which DFT may not use (8 atoms): 9 s on 4 vCPUs (AMD EPYC).", "r²SCAN single point, 7 runs (8 atoms): from 6 s (40 k-points, light settings) to 28 s (192 k-points) on 4 vCPUs (Intel Xeon), summing to 1.9 min.", "r²SCAN relaxation, 2 runs (8 atoms): 5 s (120 k-points, 2 steps) and 12 s (60 k-points, 7 steps) on 16 vCPUs.", "r²SCAN relaxation, 2 runs (8 atoms, 30 k-points): 11 s (2 steps) and 17 s (5 steps) on 4 vCPUs (Intel Xeon).", "r²SCAN single point with band energies (8 atoms, 72 k-points, bands at 144 k-points): 12 s on 16 vCPUs (Intel Xeon).", "r²SCAN single point with band energies, 2 runs (8 atoms, 72 k-points): 13 s (bands at 24 k-points) and 18 s (bands at 10 k-points) on 4 vCPUs (Intel Xeon).", "r²SCAN+SOC single point with band energies, 2 runs (8 atoms, 40 k-points): 7 s (with a search for the band edges over many further k-points) and 14 s (bands at 15 k-points) on 16 vCPUs.", "Together these used 26 vCPU-minutes."]}}